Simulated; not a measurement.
{"formula": "KZnF3", "space_group": "Pm-3m", "property": "the elastic constants, and the bulk, shear and Young's moduli", "method": {"name": "small strains, starting from the crystal as relaxed in PBEsol", "program": "our DFT code", "run_in": "PBEsol", "as_run": ["Our DFT code strained the relaxed crystal, in PBEsol."], "in_general": "The cell is strained slightly along each independent direction, its atoms are relaxed, and the elastic constants are read from the stresses, in the ground state's own method and magnetic order. The moduli are Hill's means for a dense polycrystal at 0 K. They say how a perfect crystal gives at first, and nothing of when it yields or breaks. Our DFT code, VASP or ABINIT gives the forces and stresses, and our own scripts fit the constants to them. Outside our DFT code they also relax the atoms, and they correct VASP's stress for its cutoff."}, "notes": ["Our DFT code strained the relaxed crystal, in PBEsol."], "values": {"bulk_modulus_in_GPa": 80, "shear_modulus_in_GPa": 36, "Young's_modulus_in_GPa": 95}, "structure": {"cell": {"a": 4.052}, "sites": [["K", "1a", 0, 0, 0], ["Zn", "1b", 0.5, 0.5, 0.5], ["F", "3c", 0, 0.5, 0.5]], "relaxed_in": "PBEsol", "starting_structure": "a measured one from the Crystallography Open Database"}, "notes_on_the_results": {"notes": ["Elastic constants in GPa (atoms relaxed under strains of about 1%): C₁₁ = 136, C₁₂ = 52.0, C₄₄ = 33.3.", "A polycrystal, by Hill's mean: bulk modulus 79.9 GPa, shear modulus 36.5 GPa, Young's modulus 95.0 GPa, Poisson's ratio 0.30."]}, "run_times": {"this_calculation": ["Our DFT code, PBEsol relaxation in a fixed cell for the elastic constants, 2 runs (5 atoms, 256 k-points, 1 step): 3 to 5 s each on 4 vCPUs."]}}